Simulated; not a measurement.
{"formula": "Sr3Ce2ZrAs6", "space_group": "C2/m", "property": "relaxed structure and formation energy", "method": {"name": "r²SCAN+rVV10", "program": "dft", "known_error": "On compounds with a large volume per atom in our tests, it missed measured formation enthalpies by 0.06 eV per atom and volumes by 1.7% on average. Its competing phases and elements may have used any of our builds. Put on one zero, their energies agreed within 0.13 meV per atom in nine of ten, but about one magnetic run in fifty ended in another state."}, "notes": ["A learned potential took the relaxation's first steps, and DFT finished it. No distortion of lower symmetry was looked for, except any that an order of spins or orbitals brings, so the crystal may be unstable against one.", "The hull is built from a list of measured and predicted phases of these elements, in the same method. Most of those were relaxed by a learned potential and then loosely by DFT, which in a few left the potential's cell as it was.", "In our tests the cohesive energies of 22 transition metals missed by 0.4 eV per atom on average, and a compound carries its elements' errors in proportion.", "A label such as Sr1 counts that element's sites, in the structure's order.", "Our list of phases has no other structure of this formula, so none was compared.", "r²SCAN leaves the 4f electron of trivalent Ce at the Fermi level, which can make an insulator a metal. A partly filled 4f shell has several states in r²SCAN, and a calculation can end in one that is up to 0.1 eV per atom above the lowest."], "caution": "Some of these results are doubtful; see the notes after them.", "structure": {"cell": {"a": 7.296, "b": 12.639, "c": 7.468, "beta": 109.04}, "sites": [["Sr", "2a", 0, 0, 0], ["Sr", "4g", 0, 0.3316, 0], ["Ce", "4h", 0, 0.1664, 0.5], ["Zr", "2d", 0, 0.5, 0.5], ["As", "4i", 0.2513, 0, 0.718], ["As", "8j", 0.2333, 0.3391, 0.7175]], "relaxed_in": "r²SCAN+rVV10", "before_relaxation": {"source": "a calculated one from the Alexandria database", "space_group": "C2/m", "cell": {"a": 7.345, "b": 12.724, "c": 7.52, "beta": 109.04}, "sites": [["Sr", "2a", 0, 0, 0], ["Sr", "4g", 0, 0.3316, 0], ["Ce", "4h", 0, 0.1663, 0.5], ["Zr", "2d", 0, 0.5, 0.5], ["As", "4i", 0.2512, 0, 0.7173], ["As", "8j", 0.233, 0.3391, 0.7167]]}}, "values": {"formation_energy_eV_per_atom": -1.47, "energy_above_hull_meV_per_atom": 5, "cohesive_energy_eV_per_atom": 4.71, "band_gap_eV": 0.58, "gap_is_direct": false, "least_direct_gap_eV": 0.65, "density_g_per_cm3": 5.53, "volume_Å3_per_atom": 27.12, "magnetic_order": "none", "dimensions_of_bonding": 3, "is_polar": false, "nearest_neighbours_Å": {"Zr–As": 2.8, "Ce–As": 2.91, "Sr–As": 3.11}, "neighbours": {"Sr1": "6 As (4 at 3.11 and 2 at 3.21 Å) [SrAs₆ octahedron, angles 82 to 98°]", "Sr2": "6 As (2 at 3.11, 2 at 3.12 and 2 at 3.20 Å) [SrAs₆ octahedron, angles 81 to 97°]", "Ce": "6 As (4 at 2.91 and 2 at 2.92 Å) [CeAs₆ octahedron, angles 83 to 95°]", "Zr": "6 As (4 at 2.80 and 2 at 2.81 Å) [ZrAs₆ octahedron]", "As1": "1 Zr at 2.81 Å, 2 Ce at 2.91 Å and 3 Sr (2 at 3.12 and 1 at 3.21 Å)", "As2": "1 Zr at 2.80 Å, 2 Ce at 2.91 and 2.92 Å and 3 Sr (2 at 3.11 and 1 at 3.20 Å)"}, "lowest_mixture_of_other_formulas": [{"formula": "SrCeAs2", "space_group": "R-3m", "share_of_atoms": 0.667, "formation_energy_eV_per_atom": -1.516, "structure_is_from": "Alexandria"}, {"formula": "SrZrAs2", "space_group": "R-3m", "share_of_atoms": 0.333, "formation_energy_eV_per_atom": -1.393, "structure_is_from": "Alexandria"}], "energy_above_that_mixture_meV_per_atom": 5}, "notes_on_the_results": {"notes": ["With a gap as narrow as this crystal's, r²SCAN+rVV10 can put the wrong valley lowest, as it does in Ge.", "Through its 6 As, each Sr shares edges with 6 Sr, 4 Ce and 2 Zr, and corners with 4 Ce and 2 Zr. Through its 6 As, Ce shares edges with 6 Sr, 3 Ce and 3 Zr, and corners with 6 Sr. Through its 6 As, Zr shares edges with 6 Sr and 6 Ce, and corners with 6 Sr.", "The formation energy is relative to fcc Sr (ferromagnetic in r²SCAN+rVV10, unlike the real metal; the moments lower that metal by about 8 meV per Sr atom), fcc Ce, ω-Zr (lower in r²SCAN+rVV10 than its usual form) and grey As.", "No moments survive from a start with parallel spins.", "The band gap is indirect, from Γ to a point near k = (0.68, 0, −0.36). The least direct gap lies at Γ. Here k is in the reciprocal axes of the conventional cell.", "At its size, the gap in r²SCAN+rVV10 is typically 20 to 40% too narrow, by our tests, and can be under half the real one.", "Its Ce comes out tetravalent, with no moment, which is doubtful in a compound without N, O, F or Cl: in our tests Ce was trivalent in all 30 such compounds that had a gap and a measured structure, though most of their formulas ask for that. So the real crystal, if it exists, may have moments on Ce, and then a narrower gap or none, whatever the method's usual error."]}, "run_times": {"relaxation_and_ground_state": ["The learned potential PET-MAD, first guess at the structure, which DFT may not use (12 atoms): 13 s on 4 vCPUs (AMD EPYC).", "r²SCAN+rVV10 single point (12 atoms, 30 k-points, spin-polarised): 32 s on 4 vCPUs (Intel Xeon).", "r²SCAN+rVV10 single point, 2 runs (12 atoms): 8 s (5×5×5 k-mesh) and 11 s (192 k-points) on 16 vCPUs (AMD EPYC).", "r²SCAN+rVV10 relaxation (12 atoms, 63 k-points, 4 steps): 9 s on 16 vCPUs (AMD EPYC).", "r²SCAN+rVV10 single point with band energies, 3 runs (12 atoms, 80 k-points): from 9 s (bands at 25 k-points) to 14 s (bands at 130 k-points) on 16 vCPUs, summing to 34 s.", "Together these used 20 vCPU-minutes."]}}